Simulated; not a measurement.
{"reaction": "Si(NHMe)(OMe)3 → Si(OMe)3 + NHMe", "what": "Loss of NHMe from trimethoxy(methylamino)silane as a radical, in the gas", "ligands": {"NHMe": "methylamido", "OMe": "methoxo"}, "about": "Each species is calculated as one uncharged molecule in vacuum, in its lowest form found, whatever its form in a real solid, liquid or vapour. Molecules are chosen to fill series, and some have never been made.", "series": ["Loss of NHMe from M(NHMe)(OMe)3 as a radical, in the gas", "Loss of X from Si(OMe)3X as a radical, in the gas", "Loss of NHMe from Si(NHMe)Z3 as a radical, in the gas"], "method": {"program": "The DFT code, in Gaussian basis sets, with all electrons and scalar relativity (X2C).", "structures": "Shapes, conformers and spins were searched with the learned potential OrbMol-v2. The lowest few of each spin were then relaxed in PBE0-D3(BJ), which also gave the harmonic vibrations. That used x2c-TZVPPall on C and H, and the energies' basis on other atoms.", "energies": "Single points on those structures, each with a search for lower electronic states, in x2c-TZVPPall (quadruple zeta from K on) with added diffuse functions, and with no counterpoise correction. Open shells are unrestricted, and so is a singlet where that lowers it. Each species has the spin that is lowest in ωB97M-V, which is the main method. ωB97M(2) is a double hybrid.", "CCSD(T)": "On restricted Hartree–Fock orbitals, in x2c-TZVPPall, plus MP2's change on going to x2c-QZVPPall with added diffuse functions. Hf to Hg instead have cc-pwCVTZ-PP and cc-pwCVQZ-PP, with core potentials. The valence is correlated, with any shells just under it, and the rest is frozen. It isn't extrapolated to a complete basis.", "thermal_terms": "An ideal gas at 1 bar, of rigid rotors with PBE0-D3(BJ)'s unscaled harmonic vibrations. The entropy of modes under about 100 cm⁻¹ is damped by Grimme's formula. Only one conformer counts, so entropies and free energies of floppy molecules are rough. All the methods share these terms, and the spin–orbit shift.", "charges_and_bond_orders": "Intrinsic charges and spin populations come from the DFT code's own form of intrinsic atomic orbitals, and bond orders are Wiberg–Mayer indices in similar orbitals.", "spin_orbit_coupling": "Only degenerate radicals' first-order lowering is counted, from their PBE0 orbitals, or for a free atom from the DFT code's built-in PBE atom."}, "check_against_measurements": "This reaction counts as unchecked, as the check had too few cases like it. On 36 measured main-group bond enthalpies (nearly all to H, halogens or alkyls, and none of them to Ga or In), ωB97M-V is off by a mean of 10 kJ/mol (3.1%), and passes the marks that were set beforehand.", "check_of_the_search": "Of 139 random reactions that were searched again, with 2.5 times the effort and other random starts, 0 of 263 species and 2 of 32 saddles came out over 4 kJ/mol lower. The largest fall in a barrier was 41 kJ/mol (13%). The reaction enthalpies moved by a mean of 0.1 kJ/mol (0.04%). That leaves out 1 whose repeat hadn't ended.", "products_less_reactants": {"enthalpy_at_298_K_kJ_per_mol": {"ωB97M-V": 460.0, "PBE0-D3(BJ)": 431.6, "r²SCAN-D4": 417.3, "ωB97M(2)": 457.8, "CCSD(T)": 455.7}, "agreement": "The 5 values agree on its sign. They span 43 kJ/mol, or 9% of ωB97M-V's.", "its_parts_kJ_per_mol": {"ωB97M-V electronic energy": 475.3, "spin–orbit shift": 0.0, "PBE0-D3(BJ) zero-point energy": -18.2, "heating to 298 K": 2.9}, "PBE0-D3(BJ)_entropy_at_298_K_J_per_mol_K": 180, "ωB97M-V_Gibbs_energy_at_1_bar_kJ_per_mol": {"298 K": 406, "500 K": 369, "700 K": 332}, "D3(BJ)_dispersion's_part_of_PBE0's_value_kJ_per_mol": 12.4}, "the_broken_bond_in_PBE0-D3(BJ)": {"ligand": "NHMe", "distances_Å": {"Si–N": 1.693}, "bond_order": 0.86, "relaxed_force_constant_N_per_m": 463, "ligand's_intrinsic_charge_e": -0.36, "ligand's_Bader_charge_e": -0.77, "electronic_energy_to_part_the_unrelaxed_fragments_kJ_per_mol": 457, "their_relaxation_afterwards_kJ_per_mol": {"the rest": -5, "the ligand": -6}}, "ceilings_on_the_rate": {"method": "A rough ceiling, as no path was searched: the equilibrium constant, times the rate at which the two products would rejoin if every collision of hard spheres 5 Å across did so, and at most kT/h. A barrier to rejoining, a change of spin or the need to line up makes the real rate lower, perhaps by powers of ten. It's the forward rate alone, in the high-pressure limit, so a small molecule at a reactor's pressure can be far slower, and a surface far faster. The rates aren't checked against measurements, and an error of 10 kJ/mol changes one 8-fold at 300 °C. The methods share their entropies, whose error can be tenfold too, and isn't in the spread.", "200 °C": {"log10_of_the_rate_per_s": {"ωB97M-V": -31.4, "PBE0-D3(BJ)": -28.3, "r²SCAN-D4": -26.7, "ωB97M(2)": -31.2, "CCSD(T)": -30.9}, "spread_across_methods_in_powers_of_ten": 4.7, "in_ωB97M-V": {"set_by": "the products' parting", "ΔH_kJ_per_mol": 459, "log10_of_the_prefactor_of_exp(−ΔH/RT)_per_s": 19.3}}, "300 °C": {"log10_of_the_rate_per_s": {"ωB97M-V": -22.6, "PBE0-D3(BJ)": -20.0, "r²SCAN-D4": -18.7, "ωB97M(2)": -22.4, "CCSD(T)": -22.2}, "spread_across_methods_in_powers_of_ten": 3.9, "in_ωB97M-V": {"set_by": "the products' parting", "ΔH_kJ_per_mol": 458, "log10_of_the_prefactor_of_exp(−ΔH/RT)_per_s": 19.2}}, "400 °C": {"log10_of_the_rate_per_s": {"ωB97M-V": -16.4, "PBE0-D3(BJ)": -14.1, "r²SCAN-D4": -13.0, "ωB97M(2)": -16.2, "CCSD(T)": -16.0}, "spread_across_methods_in_powers_of_ten": 3.3, "in_ωB97M-V": {"set_by": "the products' parting", "ΔH_kJ_per_mol": 457, "log10_of_the_prefactor_of_exp(−ΔH/RT)_per_s": 19.1}}}, "species": [{"species": "Si(NHMe)(OMe)3", "name": "trimethoxy(methylamino)silane", "formula": "C4H13NO3Si", "spin": "singlet", "starts_relaxed": {"by the learned potential": 32, "by DFT, until clearly higher": 3}, "in_PBE0-D3(BJ)": {"bonds_to_the_centre": [{"ligand": "NHMe", "count": 1, "distances_Å": {"Si–N": 1.693}, "bond_order": 0.86, "relaxed_force_constant_N_per_m": 463, "ligand's_intrinsic_charge_e": -0.36}, {"ligand": "OMe", "count": 3, "distances_Å": {"Si–O": 1.627}, "bond_order": 0.77, "relaxed_force_constant_N_per_m": 489, "ligand's_intrinsic_charge_e": -0.46}], "angles_degrees": {"N–Si–O": [107, 108, 117], "O–Si–O": [105, 106, 115]}, "centre's_charge_e": {"intrinsic": 1.75, "Bader": 3.25}, "dipole_moment_D": 1.11, "highest_filled_level_eV": -6.83, "orbital_gap_eV": 6.62, "zero_point_energy_kJ_per_mol": 482.4, "entropy_at_298_K_J_per_mol_K": 492, "strongest_harmonic_infrared_bands_[cm⁻¹,km/mol]": [[850, 152], [870, 143], [1150, 588], [1218, 298], [3018, 231]], "atoms_Å": "Si 0.000 0.000 0.000; C 1.940 1.102 1.691; N 1.448 0.012 0.877; H 2.709 1.698 1.188; H 1.112 1.767 1.937; H 2.354 0.738 2.635; H 2.125 -0.708 0.690; C -2.384 1.117 0.542; O -1.144 0.611 0.983; H -2.890 1.566 1.398; H -3.018 0.319 0.143; H -2.250 1.875 -0.233; C 0.767 0.684 -2.472; O -0.052 0.916 -1.351; H 0.535 -0.277 -2.939; H 0.589 1.479 -3.197; H 1.828 0.695 -2.201; C -0.450 -2.620 0.381; O -0.274 -1.533 -0.498; H 0.429 -2.774 1.014; H -0.613 -3.519 -0.215; H -1.317 -2.469 1.031"}}, {"species": "Si(OMe)3", "name": "trimethoxosilicon", "formula": "C3H9O3Si", "spin": "doublet", "⟨S²⟩_in_ωB97M-V": 0.751, "starts_relaxed": {"by the learned potential": 32, "by DFT, until clearly higher": 2}, "in_PBE0-D3(BJ)": {"bonds_to_the_centre": [{"ligand": "OMe", "count": 3, "distances_Å": {"Si–O": 1.635}, "bond_order": 0.82, "relaxed_force_constant_N_per_m": 456, "ligand's_intrinsic_charge_e": -0.45}], "angles_degrees": {"O–Si–O": [108]}, "centre's_charge_e": {"intrinsic": 1.34, "Bader": 2.45}, "centre's_intrinsic_spin_population": 0.73, "dipole_moment_D": 0.55, "highest_filled_level_eV": -5.62, "orbital_gap_eV": 3.81, "zero_point_energy_kJ_per_mol": 335.6, "entropy_at_298_K_J_per_mol_K": 427, "strongest_harmonic_infrared_bands_[cm⁻¹,km/mol]": [[823, 181], [1141, 726], [1209, 246], [3029, 204], [3098, 80]], "atoms_Å": "Si 0.000 0.000 0.000; C 1.445 -1.307 1.879; O 1.193 -0.985 0.527; H 1.682 -0.411 2.458; H 2.299 -1.983 1.908; H 0.588 -1.808 2.337; C 0.248 -0.805 -2.572; O 0.193 0.224 -1.608; H 0.373 -0.341 -3.551; H 1.093 -1.473 -2.386; H -0.674 -1.394 -2.581; C -0.594 2.602 0.453; O 0.165 1.447 0.743; H -0.453 2.915 -0.584; H -1.661 2.433 0.629; H -0.255 3.400 1.113"}}, {"species": "NHMe", "name": "methylaminyl radical", "formula": "CH4N", "smiles": "C[NH]", "spin": "doublet", "⟨S²⟩_in_ωB97M-V": 0.754}], "run_times": ["search over shapes, conformers and spins, with the learned potential OrbMol-v2, 3 runs (6 to 22 atoms): 15 to 84 s each on 4 vCPUs (AMD EPYC).", "PBE0-D3(BJ) relaxations and vibrations, in the DFT code, 2 runs (16 to 22 atoms): 60 to 188 s each on 8 vCPUs (AMD EPYC).", "single points in four functionals, with PBE0's charges and bond orders, in the DFT code, 2 runs (16 to 22 atoms): 38 to 103 s each on 8 vCPUs (AMD EPYC).", "PBE0-D3(BJ) relaxations and vibrations, in the DFT code (6 atoms): 23 s on 4 vCPUs (AMD EPYC).", "single points in four functionals, with PBE0's charges and bond orders, in the DFT code (6 atoms): 20 s on 4 vCPUs (AMD EPYC).", "CCSD(T) in a triple-zeta basis, and MP2 in a quadruple-zeta one, in the DFT code (22 atoms): 308 s on 32 vCPUs (AMD EPYC).", "CCSD(T) in a triple-zeta basis, and MP2 in a quadruple-zeta one, in the DFT code (16 atoms): 532 s on 16 vCPUs (AMD EPYC).", "CCSD(T) in a triple-zeta basis, and MP2 in a quadruple-zeta one, in the DFT code (6 atoms): 11 s on 4 vCPUs (AMD EPYC).", "PBE0-D3(BJ) single points of the two unrelaxed fragments, in the DFT code (16 atoms): 6 s on 8 vCPUs (AMD EPYC)."]}